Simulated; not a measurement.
{"formula": "RbSmS4", "space_group": "P4/nbm", "property": "band gap", "method": {"name": "HSE06, without phonons or spin–orbit coupling", "program": "our DFT code", "known_error": "In our tests on six semiconductors with 4f electrons in the core, HSE06's gap was narrower than the measured one, mostly an edge of absorption, by 0.35 eV on average and by up to 0.6."}, "notes": ["HSE06's band edges were sought on its k-mesh, at points where the ground state's bands lie at or near their edges, and where its own levels pointed to a narrower gap. So a place that symmetry doesn't fix is usually taken from those bands, and is only rough.", "Real 4f levels can lie within the gap, and absorb light below it.", "Coordinates of k are in the reciprocal axes of the conventional cell.", "The remaining notes are on the crystal's structure and ground state.", "Sm is calculated as trivalent, with its 4f electrons held in the core, so their moment and levels are left out. Its PAW file is pslibrary's, regenerated with an added f projector that was set by agreement with VASP.", "Sm's empty 4f level may really lie below the conduction band, and narrow the gap."], "values": {"band_gap_eV": 2.03, "gap_type": "indirect", "valence_top_at": "Γ", "conduction_bottom_at": "near k = (0.29, 0.29, 0)", "least_direct_gap_eV": 2.42, "least_direct_gap_at": "Γ"}, "structure": {"origin_choice": 2, "cell": {"a": 6.001, "c": 8.212}, "sites": [["Rb", "2a", 0.25, 0.25, 0], ["Sm", "2b", 0.25, 0.25, 0.5], ["S", "8m", 0.1261, 0.8739, 0.298]], "relaxed_in": "r²SCAN+rVV10", "starting_structure": "a calculated one from the Alexandria database"}, "ground_state": {"method": "r²SCAN+rVV10", "program": "our DFT code", "energy_above_hull_meV_per_atom": 1, "band_gap_eV": 1.38, "magnetic_order_without_4f_moments": "none"}, "run_times": {"this_property": ["Our DFT code, HSE06 single point with band energies (12 atoms, 64 k-points, bands at 1 k-point): 1.7 min on 16 vCPUs (Intel Xeon)."]}}